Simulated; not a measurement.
{"formula": "Nb2PtSe6", "space_group": "C2/m", "property": "Bader charges", "method": {"name": "r²SCAN+rVV10, with Bader's analysis of the density", "program": "our DFT code", "known_error": "In our tests on over 100 crystals, our DFT code's and VASP's mean charges of an element differed by 0.01 e in the median, and by about 0.3 e at most, in perchlorates, where our DFT code's match a calculation with all the electrons."}, "notes": ["Sites are numbered by element in the order of the structure's list, and are given only where an element's atoms differ by 0.05 e or more.", "A Bader charge is not an oxidation state: in a salt it's usually smaller, and in an alloy it also counts how the atoms share the space.", "Our own script averages the atoms' charges, and gives any maximum of the density on a bond between two like atoms of a non-metal or metalloid to those atoms.", "Electrons between the atoms, as in an electride, count as an atom's unless the density has a maximum there.", "The values leave out spin–orbit coupling."], "caution": "The crystal's structure or ground state is in some doubt; see the notes after the results.", "values": {"mean_charges_e": {"Pt": 0.19, "Nb": 1.56, "Se": -0.55}, "charges_of_unlike_sites_e": {"Se1": -0.55, "Se2": -0.8, "Se3": -0.31}, "mean_basin_volumes_Å3": {"Pt": 17.4, "Nb": 13.7, "Se": 25.9}}, "structure": {"cell": {"a": 13.442, "b": 3.565, "c": 8.681, "beta": 105.68}, "sites": [["Pt", "2a", 0, 0, 0], ["Nb", "4i", 0.3165, 0, 0.6427], ["Se", "4i", 0.0337, 0, 0.3], ["Se", "4i", 0.3206, 0, 0.3471], ["Se", "4i", 0.3642, 0, 0.9622]], "relaxed_in": "r²SCAN+rVV10", "starting_structure": "a calculated one from the Alexandria database"}, "ground_state": {"method": "r²SCAN+rVV10", "program": "our DFT code", "energy_above_hull_meV_per_atom": 78, "magnetic_order": "antiferromagnetic"}, "notes_on_the_results": {"notes": ["The remaining notes are on the crystal's structure and ground state.", "Another structure of this formula, one from OQMD in space group C2/m too but with its atoms arranged differently, lies 72 meV per atom below the crystal.", "DFT often gives a metal weak moments that the real one lacks, so this one's may not be real.", "In its magnetic order, a distortion shifts atoms by up to 0.02 Å, which is averaged out in the structure that is given."]}, "run_times": {"this_property": ["Our DFT code, r²SCAN+rVV10 single point with Bader charges (18 atoms, 240 k-points, spin-polarised): 1.7 min on 16 vCPUs (AMD EPYC)."]}}